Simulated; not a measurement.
{"formula": "Zr3Fe2Si4", "space_group": "C2/m", "property": "band gap", "method": {"name": "HSE06, without phonons or spin–orbit coupling", "program": "dft", "known_error": "In our tests HSE06 closed several narrow gaps, of up to 0.3 eV, and an optical one of 0.75 eV. A zero can also be false where the real crystal has a lower symmetry."}, "notes": ["The remaining notes are on the crystal's structure and ground state.", "r²SCAN puts the magnetic metals Cr, Fe and Co too low in energy beside many of their compounds, so one that has been made can seem unstable, most of all where that element is among its competing phases.", "r²SCAN can give a metal moments that are too large, or that the real one lacks, and can choose the wrong order."], "caution": "The crystal's structure or ground state is in some doubt; see the notes after the results.", "structure": {"cell": {"a": 9.853, "b": 3.949, "c": 7.617, "beta": 108.64}, "sites": [["Zr", "2a", 0, 0, 0], ["Zr", "4i", 0.3712, 0, 0.3068], ["Fe", "4i", 0.3167, 0, 0.6438], ["Si", "4i", 0.0913, 0, 0.4076], ["Si", "4i", 0.2838, 0, 0.9265]], "relaxed_in": "r²SCAN", "starting_structure": "a calculated one from the Alexandria database"}, "values": {"band_gap_eV": 0.0}, "ground_state": {"method": "r²SCAN", "program": "dft", "energy_above_hull_meV_per_atom": 44, "band_gap_eV": 0.0, "magnetic_order": "antiferromagnetic"}, "notes_on_the_results": {"notes": ["The remaining notes are on the crystal's structure and ground state.", "In its magnetic order, a distortion strains the crystal by up to 0.2% and shifts atoms by up to 0.02 Å, which is averaged out in the structure that is given."]}, "run_times": {"this_property": ["HSE06 single point with band energies (18 atoms, 60 k-points, bands at 14 k-points, spin-polarised): 5.0 min on 16 vCPUs (AMD EPYC).", "HSE06 single point (18 atoms, 60 k-points, spin-polarised): 4.5 min on 16 vCPUs (AMD EPYC).", "Together these used 2.5 vCPU-hours."]}}